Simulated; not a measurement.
{"formula": "LiCrPO4", "space_group": "P2_1/m", "property": "altermagnetism and spin splitting", "method": {"name": "r²SCAN+U (U = 1 eV on Cr)", "program": "dft", "known_error": "Its classing of a given order agreed with a second analysis for all 137 antiferromagnets in our tests, so it is as sure as the calculated order and structure."}, "notes": ["These values belong to the calculated collinear order, which may well not be the real one, and another order would have others.", "The remaining notes are on the crystal's structure and ground state.", "In our tests on oxides, the gap in r²SCAN with a U missed measured ones by 0.5 eV on average, and was about as often too wide as too narrow.", "r²SCAN+U can choose the wrong magnetic order, or give one to a crystal that really has none.", "With a U, an order of the d orbitals can distort a crystal far more than it really does."], "caution": "The crystal's structure or ground state is in some doubt; see the notes after the results.", "structure": {"cell": {"a": 4.814, "b": 6.107, "c": 5.319, "beta": 110.18}, "sites": [["Li", "2e", 0.2995, 0.25, 0.639], ["Cr", "2a", 0, 0, 0], ["P", "2e", 0.6318, 0.25, 0.3274], ["O", "2e", 0.2836, 0.25, 0.1944], ["O", "2e", 0.6977, 0.25, 0.6296], ["O", "4f", 0.2435, 0.544, 0.7603]], "relaxed_in": "r²SCAN+U (U = 1 eV on Cr)", "starting_structure": "a calculated one from the Materials Project"}, "values": {"is_altermagnet": false, "largest_spin_moment_within_a_sphere_μB": 3.11}, "ground_state": {"method": "r²SCAN+U", "program": "dft", "energy_above_hull_meV_per_atom": 45, "magnetic_order": "antiferromagnetic"}, "notes_on_the_results": {"notes": ["In the calculated order, spins are opposed in all of the Cr–Cr pairs at 3.05 Å. The real crystal's pattern can be another.", "It isn't an altermagnet, since a translation takes one spin's atoms to the other's, which makes the two spins' bands the same at every k-point. Of the orders that were searched, the best altermagnet lies 0.9 meV per Cr higher.", "The remaining notes are on the crystal's structure and ground state.", "The crystal's relaxation began in space group Cmcm with 14 atoms in the primitive cell, and didn't keep that symmetry.", "In rougher runs, whose k-points may differ, another magnetic order lies only 1.1 meV per Cr above the one that is given, and has a gap in r²SCAN+U that is about 0.4 eV narrower."]}}